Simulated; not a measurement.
{"formula": "ZrSiS", "space_group": "P4/nmm", "property": "relaxed structure and ground state", "method": {"name": "r²SCAN0", "program": "dft", "in_general": "The crystal is relaxed with density functional theory in a plane-wave PAW code, using r²SCAN0, a hybrid of r²SCAN with a quarter of exact exchange, with spin. DFT starts from a learned potential's guess (PET-MAD or PET-OMat) where that lies near the starting structure, and from the starting structure too where the guess goes far. A few collinear magnetic orders are tried wherever a moment survives, and the relaxation keeps the starting symmetry unless such an order lowers it. All this is at 0 K, for perfectly ordered crystals, without zero-point energy, spin–orbit coupling, a Hubbard U or long-range dispersion forces. Here r²SCAN relaxes each crystal first and searches its magnetic orders. r²SCAN0 then relaxes it again on a coarser k-mesh, and its energy is corrected to the usual mesh by the change that r²SCAN shows between the two. In HSE06, where we tested it, that leaves an error of about 2 meV per atom in an insulator, and up to 20 in a metal. Where both functionals give a crystal no moments and a gap of over 0.15 eV, and r²SCAN shows that the coarser mesh displaces its structure, that is corrected in the same way."}, "structure": {"origin_choice": 2, "cell": {"a": 3.546, "c": 8.046}, "sites": [["Zr", "2c", 0.25, 0.25, 0.2694], ["Si", "2a", 0.75, 0.25, 0], ["S", "2c", 0.25, 0.25, 0.6224]], "relaxed_in": "r²SCAN0", "starting_structure": "a measured one from the Crystallography Open Database", "before_relaxation": {"space_group": "P4/nmm", "origin_choice": 2, "cell": {"a": 3.55, "c": 8.07}, "sites": [["Zr", "2c", 0.25, 0.25, 0.271], ["Si", "2a", 0.75, 0.25, 0], ["S", "2c", 0.25, 0.25, 0.622]]}}, "values": {"volume_Å3_per_atom": 16.86, "density_g_per_cm3": 4.97, "formation_energy_eV_per_atom": -1.425, "band_gap_eV": 0.0, "magnetic_order": "none"}, "measured": ["Measured at an unlisted temperature: a = 3.550 Å and c = 8.070 Å (Onken et al., Zeitschrift für anorganische und allgemeine Chemie 333, 267, 1964; COD 1538429). The relaxed volume is 0.5% smaller. In the measured cell, the relaxed fractional coordinates put every atom within 0.02 Å of its measured place."], "notes_on_the_results": {"notes": ["Relaxed ZrSiS: space group P4/nmm, 6 atoms in the primitive cell, 16.86 Å³ per atom, 4.97 g/cm³", "Neighbours: Zr has 5 S (4 at 2.65 and 1 at 2.84 Å), 4 Si at 2.80 Å and 4 Zr at 3.55 Å. Si has 4 Si at 2.51 Å and 4 Zr at 2.80 Å. S has 5 Zr (4 at 2.65 and 1 at 2.84 Å) [SZr₅ square pyramid].", "Formation energy: −1.425 eV per atom, from ω-Zr (space group P6/mmm; r²SCAN0 puts this form 18 meV per atom lower than hcp Zr), Si (space group Fd-3m) and orthorhombic S₈ (space group Fddd).", "Magnetism: no moments. No lower state with moments came from a search in r²SCAN.", "r²SCAN0 began from r²SCAN's result, and ran on a coarser k-mesh. r²SCAN makes this crystal a metal, unlike r²SCAN0, so it can't correct the energy for that mesh, which may leave it off by up to about 20 meV per atom.", "r²SCAN had relaxed the crystal to 17.10 Å³ per atom.", "Band gap (r²SCAN0): none, as the valence and conduction bands overlap, by at least 0.32 eV."]}, "run_times": {"this_calculation": ["r²SCAN single point, 7 runs (6 atoms): from 2 s (294 k-points, light settings) to 18 s (800 k-points) on 4 vCPUs (Intel Xeon), summing to 62 s.", "r²SCAN relaxation (6 atoms, 384 k-points, 6 steps): 32 s on 4 vCPUs (Intel Xeon).", "r²SCAN0 relaxation (6 atoms, 147 k-points, 7 steps): 63 s on 16 vCPUs (AMD EPYC).", "r²SCAN single point with band energies, 3 runs (6 atoms, 432 k-points): from 8 s (bands at 27 k-points) to 13 s (bands at 214 k-points) on 4 vCPUs (Intel Xeon), summing to 32 s.", "r²SCAN single point with band energies (6 atoms, 432 k-points, bands at 620 k-points): 5 s on 16 vCPUs (AMD EPYC).", "r²SCAN0 single point (6 atoms, 144 k-points): 13 s on 16 vCPUs (AMD EPYC).", "Together these used 30 vCPU-minutes."]}}